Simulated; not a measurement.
{"material": "amorphous Si₇₉B₁₃Mg₈ oxynitride with 59% N", "nominal_atomic_percent": {"B": 5.34, "Mg": 3.29, "N": 34.74, "O": 24.14, "Si": 32.48}, "how_its_cells_were_made": "The learned potential PET-MAD-S 1.6 cooled 6 melts of about 100 atoms (starting temperature 4000 to 4200 K) at 110 to 120 K/ps, with its pressure corrected to DFT's, to 45% of their starting temperature, and then to 300 K in a few ps. VASP, in r²SCAN+rVV10 without spin, then relaxed each glass's atoms and volume at 0 K. Springs kept the hot anions from pairing. So fast a quench leaves more disorder than a real glass has, and the composition may really crystallise or unmix.", "caution": "Some of these results are doubtful; see the notes after them.", "cells": 6, "density": {"method": "The volume that VASP's r²SCAN+rVV10 gave after the learned potential's quench.", "known_error": "It was 4% from the measured density (root mean square) in 45 oxide glasses and dense films.", "g_per_cm3": 2.68}, "thermal_conductivity": {"method": "Calculated by the harmonic theory of Allen and Feldman, in r²SCAN+rVV10 without spin, by our plane-wave PAW DFT code. That relaxed each cell's atoms again at its volume, to 0.003 eV/Å, and found its force constants by perturbation theory, at 500 eV and Γ. They were interpolated to 4×4×4 wavevectors, with the long-ranged forces of the Born charges. A mode's diffusivity sums its couplings to the others by the heat flux, and we gave that sum's delta function a Gaussian's standard deviation of 1.7 to 1.8 meV, which is four spacings of the lower half of the modes. The modes have Bose–Einstein statistics, and the structure is frozen at every temperature. Anharmonicity, the long free paths of sound waves, any electrons' heat and a film's interfaces are left out.", "known_error": "It usually reads low, and it failed its check on films. For about 55 bulk oxide glasses at room temperature, it gave a median 0.8 of the measured value, and 0.65 to 1.1 for eight in ten. About a quarter of those were measured as diffusivities, which we multiplied by our own heat capacities. For 19 oxide and nitride films the median was 0.8 too, but that range was 0.5 to 1.6, and it predicted the changes between one laboratory's films no better than assuming none. In–Zn and In–Ga–Zn oxides read 0.45 to 0.75, and no oxide of Hf or Zr could be checked. Other temperatures are nearly unchecked, and the cold values can be much lower still, as Si₃N₄'s was at 100 K.", "numerical_tests": "In tests on three to fourteen oxide cells each, other k-points, a higher cutoff or HSE06 moved the value at 300 K by under 2%. Twice the atoms moved Al₂O₃'s by 2%, and SiO₂'s by −1 ± 8%. VASP's force constants, with our own sum, agreed within 3% in two cells.", "cautions": ["Some of these results are doubtful; see the notes after them."], "at_300_k_w_per_m_k": 1.1, "its_standard_error_over_the_cells": 0.03, "by_cell_at_300_k_w_per_m_k": {"1": 1.09, "2": 1.03, "3": 1.2, "4": 1.06, "5": 1.18, "6": 1.06}, "thermal_diffusivity_at_300_k_mm2_per_s": 0.564, "by_temperature_w_per_m_k": {"100 K": 0.44, "150 K": 0.683, "200 K": 0.865, "250 K": 1.0, "300 K": 1.1, "400 K": 1.25, "500 K": 1.33, "600 K": 1.39}, "notes_on_the_results": {"cautions": ["In cells 1, 3, 5 and 6, halving or doubling the Gaussian changes the value at 100 K by 11 to 14%."]}}, "minimum_thermal_conductivity": {"method": "Cahill and Pohl's formula, for comparison, with the speeds of sound from Voigt's averages of VASP's r²SCAN+rVV10 elastic constants. For those a learned potential proposed how the ions follow a strain.", "known_error": "For about 75 oxides and nitrides, the value at 300 K was a median 1.0 times the measured one, and 0.7 to 1.6 for eight in ten. Such cells' Young's moduli average about a fifth under the measured ones, so the speeds are probably a tenth low.", "longitudinal_and_transverse_speeds_km_per_s": [8.49, 4.88], "at_300_k_w_per_m_k": 1.4, "at_high_temperature_w_per_m_k": 1.9}, "thermodynamics": {"method": "Our harmonic sums over the same r²SCAN+rVV10 modes of our DFT code, at constant volume.", "known_error": "They weren't checked against measurements. They leave out anharmonicity, expansion, the glass transition and the configurational entropy.", "heat_capacity_j_per_g_k": {"100 K": 0.203, "150 K": 0.359, "200 K": 0.501, "250 K": 0.625, "300 K": 0.73, "400 K": 0.889, "500 K": 0.997, "600 K": 1.07}, "vibrational_entropy_at_300_k_j_per_k_and_mole_of_atoms": 11.3, "zero_point_energy_mev_per_atom": 110.0}, "vibrations": {"method": "Our sums over the same harmonic r²SCAN+rVV10 modes and Allen–Feldman diffusivities of our DFT code, with the cells pooled. A participation ratio is 1 where all atoms share a mode's energy equally.", "known_error": "They weren't checked against measurements. In four cells of various glasses, VASP's wavenumbers agreed within about 5 cm⁻¹ (root mean square). So small a cell describes the lowest band poorly, and overstates a localised mode's participation ratio.", "columns": ["per cent of the modes", "their mean diffusivity in mm²/s", "per cent of the conductivity at 300 K", "their mean participation ratio at Γ", "per cent of the infrared intensity at Γ, by the Born charges of every cell"], "by_wavenumber_per_cm": {"0 to 100": [1.9, 1.565, 9.1, 0.31, 0.0], "100 to 200": [9.3, 0.81, 22.6, 0.42, 0.6], "200 to 300": [11.8, 0.686, 22.6, 0.45, 1.3], "300 to 400": [12.9, 0.589, 19.0, 0.47, 3.2], "400 to 500": [11.4, 0.459, 11.5, 0.46, 6.7], "500 to 600": [7.9, 0.383, 5.6, 0.42, 4.7], "600 to 700": [7.9, 0.306, 3.6, 0.34, 5.0], "700 to 800": [8.3, 0.242, 2.4, 0.3, 10.7], "800 to 900": [7.3, 0.204, 1.4, 0.23, 17.2], "900 to 1000": [6.8, 0.197, 0.9, 0.19, 19.1], "1000 to 1100": [6.9, 0.238, 0.9, 0.2, 15.8], "1100 to 1200": [4.1, 0.232, 0.4, 0.13, 5.8], "1200 to 1300": [1.9, 0.127, 0.1, 0.06, 3.4], "1300 to 1400": [0.8, 0.076, 0.0, 0.03, 2.7], "1400 to 1500": [0.5, 0.068, 0.0, 0.03, 1.7], "1500 to 1600": [0.1, 0.007, 0.0, 0.04, 0.1], "1600 to 1700": [0.1, 0.095, 0.0, 0.02, 0.4], "1800 to 1900": [0.2, 0.055, 0.0, 0.02, 1.0], "1900 to 2000": [0.1, 0.036, 0.0, 0.02, 0.4]}}, "dielectric_response": {"method": "Perturbation theory in r²SCAN+rVV10 by our DFT code, on a shifted 2×2×2 mesh, with the ions' part from the harmonic modes at Γ. One soft mode can dominate that part in a cell, so these are medians over every cell.", "known_error": "These weren't themselves checked against measurements. In 356 oxide cells both constants were a median 2% above those of a method in VASP, whose static constant erred by about 25% against measured oxides. That one was 1.6 to 1.8 times too high for five of nine films with much La or Zr, and only 0.4 to 0.6 of the four highest measured constants, those of Nb₂O₅, SrTa₂O₆, LaLuO₃ and a bismuth borate.", "electronic_dielectric_constant": 3.23, "static_dielectric_constant": 6.77, "mean_born_charges_e": {"B": 2.02, "Mg": 2.09, "N": -2.2, "O": -1.89, "Si": 3.22}}, "notes_on_the_results": {"caution": ["In these cells, as last relaxed in r²SCAN+rVV10 by our DFT code, boron has only two neighbours within 2 Å at 5 of 32 sites. The learned potential's fast quench often leaves such atoms, which a real glass needn't have. In r²SCAN+rVV10, cells with them typically have a harmonic mode at 1,800 to 2,100 cm⁻¹, which cells without them lack."]}, "run_times": ["r²SCAN+rVV10 relaxation, perturbation theory with a field and Allen–Feldman sums in our DFT code, 6 runs (99 to 104 atoms): 319 to 470 s each on 16 vCPUs (AMD EPYC)."]}